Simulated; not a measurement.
{"formula": "Ba2CoCl6", "space_group": "P2_1/c", "property": "altermagnetism and spin splitting", "method": {"name": "r²SCAN+U+rVV10 (U = 2.3 eV on Co)", "program": "dft", "known_error": "Its classing of a given order agreed with a second analysis for all 137 antiferromagnets in our tests, and r²SCAN overstated the largest splitting by 40% in the one metal that we set against photoemission (Yang et al., arXiv:2405.12575)."}, "notes": ["These values belong to the calculated collinear order, which may well not be the real one, and another order would have others.", "The remaining notes are on the crystal's structure and ground state.", "In our tests on five chlorides and bromides, the gap in r²SCAN with a U was up to 1.5 eV too narrow.", "r²SCAN+U+rVV10 can choose the wrong magnetic order, or give one to a crystal that really has none."], "caution": "Some of these results are doubtful; see the notes after them.", "structure": {"cell": {"a": 9.058, "b": 8.08, "c": 15.588, "beta": 125.18}, "sites": [["Ba", "4e", 0.0257, 0.2204, 0.4055], ["Ba", "4e", 0.4332, 0.1061, 0.2961], ["Co", "4e", 0.2996, 0.6425, 0.4317], ["Cl", "4e", 0.0102, 0.0783, 0.2055], ["Cl", "4e", 0.2113, 0.1032, 0.6357], ["Cl", "4e", 0.249, 0.5679, 0.5701], ["Cl", "4e", 0.286, 0.5735, 0.961], ["Cl", "4e", 0.3634, 0.7304, 0.3034], ["Cl", "4e", 0.3695, 0.149, 0.9253]], "relaxed_in": "r²SCAN+U+rVV10 (U = 2.3 eV on Co)", "starting_structure": "a measured one from the Crystallography Open Database"}, "values": {"is_altermagnet": true, "largest_spin_moment_within_a_sphere_μB": 2.66, "wave_type": "d", "mean_splitting_in_the_top_1_eV_of_filled_states_eV": 0.012, "mean_splitting_in_the_bottom_1_eV_of_empty_states_eV": 0.006, "largest_splitting_in_those_filled_states_eV": 0.081, "is_clearly_below_other_sorts_of_order": false, "best_other_order_less_best_altermagnet_meV_per_magnetic_atom": -0.1}, "ground_state": {"method": "r²SCAN+U+rVV10", "program": "dft", "energy_above_hull_meV_per_atom": 8, "magnetic_order": "antiferromagnetic", "kind_of_order_is_decided_in_this_method": false}, "notes_on_the_results": {"notes": ["In the calculated order, spins are parallel out to 6.49 Å, and opposed in all of the Co–Co pairs at 6.51 Å and in none at 7.25 Å. The real crystal's pattern can be another.", "It is an altermagnet, of d-wave type. No translation or inversion takes one spin's atoms to the other's, but a twofold screw rotation does. So the two spins' bands are split, with a sign that changes across two surfaces through Γ. Of the orders that were searched, the best that isn't an altermagnet lies within 0.5 meV per Co of it, which is too close to rank. That compares the best order of each sort on the structure and k-points of the search's rougher runs, and so leaves out what each gains by relaxing. The two oppose about the same shares of the near pairs of spins, so a list of orders by those shares may show them as one. An order that alternates from cell to cell is no altermagnet. For each of the 7 distinct ways to double the cell, the one that is most like this order was also run, with no atom moved from this order's own relaxed structure. The lowest of those, which alternates across the (010) planes, lies within 0.5 meV per Co of it, which is too close to rank. The energy that is given for the best other order counts the lowest of the doubled cells too.", "The splittings leave out spin–orbit coupling, and are between each band and the same band of the other spin at its k-point. A mean splitting is over a mesh of 251 k-points that is skewed to keep off the planes where symmetry allows no splitting. The largest splitting found in the top 1 eV of the filled states is 0.081 eV, between −0.96 and −0.88 eV from the valence top, at a point near k = (0.3, 0.3, −0.67). Bands are paired in order of energy, which understates a splitting where they cross. Here k is in the reciprocal axes of the conventional cell.", "The remaining notes are on the crystal's structure and ground state.", "The magnetic order is undecided, since the lowest states are too close to rank with confidence."]}, "run_times": {"this_property": ["r²SCAN+U+rVV10 single point with band energies (36 atoms, 48 k-points, bands at 125 k-points, spin-polarised): 3.1 min on 16 vCPUs (AMD EPYC).", "r²SCAN+U+rVV10 single point, 8 runs (spin-polarised): from 42 s (36 atoms, 32 k-points) to 87 s (72 atoms, 16 k-points) on 16 vCPUs (AMD EPYC), summing to 9.4 min.", "Together these used 3.4 vCPU-hours."]}}